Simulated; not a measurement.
{"material": "BaSnO₃/Ba₀.₅Ca₀.₅ZrO₃ on Ba₀.₅Ca₀.₅ZrO₃(001)", "family": "junctions of perovskite oxides", "design": {"substrate": "Ba0.5Ca0.5ZrO3", "face": "001", "first": "BaSnO3", "second": "Ba0.5Ca0.5ZrO3"}, "junction": "BaSnO₃/Ba₀.₅Ca₀.₅ZrO₃ on Ba₀.₅Ca₀.₅ZrO₃(001)", "structure": "perovskite", "substrate": "Ba₀.₅Ca₀.₅ZrO₃", "face": "(001)", "method": {"program": "dft", "version": "0.2.0 for most permittivities and relaxations of superlattices", "settings": "PAW at 520 eV. Each layer is relaxed in r²SCAN as a strained bulk crystal. Its band edges are those of a dielectric-dependent hybrid, which is PBE0 with its share of exact exchange set once to the inverse of the layer's electronic permittivity in r²SCAN. r²SCAN adds the shifts from a finer k-mesh and from spin–orbit coupling. The potentials at the atoms of an r²SCAN superlattice line up the two layers, whose middles are held while the interfaces relax, and the barriers are the mean of its two interfaces'."}, "check_against_measurements": {"summary": "The barrier for holes was compared with five measured junctions (Schafranek et al., 2011; Treske et al., 2015; Baniecki et al., 2017; Kim et al., 2019; Hoffmann et al., 2026), which are too few for a verdict. Two of the five are photoemission values that their authors think 0.3 and 0.4 eV too small, and two more junctions were left out since laboratories disagree. Its mean error was 0.58 eV in a value, more than the measured values' mean size of 0.34 eV, and 0.43 eV in a change between two junctions, which beats predicting no change (0.73 eV) only through one of the five. Two barriers calculated as 1.1 eV were measured as 0.16 and 0.30 eV, and one calculated as −0.54 eV as 0.15 eV. HSE06, which hadn't been chosen beforehand, did better on the same five, with 0.37 eV in a value and 0.16 eV in a change. The barrier for electrons did worse than predicting no change, with a mean error of 1.2 eV on six junctions, whose values were derived from valence offsets and gaps, or from tunnelling fits that their authors call underestimates (Kim et al., 2017 and 2019; Cho et al., 2021). Alloys and the gaps are unchecked.", "properties": {"barrier for holes": {"bar": "missed, with too few cases, an error in a change of 0.43 eV, against a bar of 0.35 and 0.73 for predicting no change, and an error in a value of 0.58 eV, against a bar of 0.17", "least_change_taken_as_resolved": "0.75 eV"}}, "failed": {"barrier for electrons": "an error in a change of 0.83 eV, against a bar of 0.13 and 0.27 for predicting no change"}}, "warnings": "An alloy is one small ordered cell, the interfaces are undoped, and the atoms don't vibrate. Whether a layer could be grown, or would relax its strain, separate or take another structure, is untested. Each bulk layer keeps a centre of inversion, so a ferroelectric is calculated unpolarised. The superlattice's free planes can polarise. In five junctions with a titanate, barring their moves in the plane changed the r²SCAN line-up by up to 0.05 eV. Relaxed in the DFT code's r²SCAN, eleven alloys' lattice constants lay from 0.1% below to 0.8% above the interpolated ones, so an alloy's strains can be out by that much. Two B cations in equal amounts are in rock-salt order, whose gap may be far from a random alloy's. The layers share an AO plane at one interface and a BO₂ plane at the other, and the barriers are the mean of the two. Those planes leave no charge even where the cations' valences differ, so any electron gas is left out.", "definitions": "The barrier for electrons is the second layer's conduction edge less the first's, and that for holes is the first's valence edge less the second's. Of the four methods, the last is the result, and the only one that the check against measurements speaks of. The substrate only sets the lattice in the plane. Strain is positive under tension, against a lattice that in an alloy is interpolated linearly between calculated ones.", "barriers_from_the_first_layer_into_the_second_eV": {"r²SCAN": {"electrons": 2.334, "holes": 0.017}, "HSE06": {"electrons": 2.489, "holes": -0.099}, "dielectric-dependent hybrid": {"electrons": 2.515, "holes": -0.109}, "that hybrid with spin–orbit coupling": {"electrons": 2.507, "holes": -0.108}}, "calculated_alignment": "staggered (type II)", "layers": [{"material": "BaSnO₃", "is_an_ordered_model_of_an_alloy": false, "strains_along_the_cell_vectors_in_the_plane_percent": [-0.56, -0.56], "principal_strains_in_the_plane_percent": [-0.56, -0.56], "strain_along_the_growth_percent": 0.37, "mean_bonds_A": {"Sn–O": 2.06}, "mean_B_O_B_angles_degrees": {"in the plane": 180.0, "across the plane": 180.0}, "electronic_permittivity_r2scan": 4.32, "share_of_exact_exchange": 0.232, "orbitals_of_the_edges_r2scan": {"valence": {"O 2p": 1.0}, "conduction": {"O 2s": 0.266, "Sn 5s": 0.683, "Ba 5s": 0.007, "Ba 6s": 0.044}}, "gap_eV": {"r²SCAN": 1.661, "HSE06": 2.615, "dielectric-dependent hybrid": 3.152, "that hybrid with spin–orbit coupling": 3.156}, "structure_before_relaxing_A": {"symbols": ["O", "O", "O", "O", "O", "O", "O", "O", "O", "O", "O", "O", "Sn", "Sn", "Sn", "Sn", "Ba", "Ba", "Ba", "Ba"], "cell": [[5.809, 0.0, 0.0], [0.0, 5.809, 0.0], [0.0, 0.0, 8.290129]], "positions": [[1.307025, 1.597475, -0.207249], [4.211525, 1.307025, 0.207249], [1.597475, 4.501975, -0.207249], [4.501975, 4.211525, 0.207249], [0.290456, 0.0, 2.072532], [2.614044, 2.9045, 2.072532], [1.307025, 1.597475, 4.352314], [4.211525, 1.307025, 3.937815], [1.597475, 4.501975, 4.352314], [4.501975, 4.211525, 3.937815], [-0.290456, 0.0, 6.217597], [3.194956, 2.9045, 6.217597], [0.0, 0.0, 0.0], [2.9045, 2.9045, 0.0], [0.0, 0.0, 4.145065], [2.9045, 2.9045, 4.145065], [2.9045, 0.0, 2.072532], [0.0, 2.9045, 2.072532], [2.9045, 0.0, 6.217597], [0.0, 2.9045, 6.217597]]}, "structure_after_relaxing_A": {"symbols": ["O", "O", "O", "O", "O", "O", "O", "O", "O", "O", "O", "O", "Sn", "Sn", "Sn", "Sn", "Ba", "Ba", "Ba", "Ba"], "cell": [[5.809, 0.0, 0.0], [0.0, 5.809, 0.0], [0.0, 0.0, 8.292325]], "positions": [[1.452116, 1.452382, 8.29234], [4.356616, 1.452118, -1.5e-05], [1.452384, 4.356882, 8.29234], [4.356884, 4.356618, -1.5e-05], [0.00011, 8.7e-05, 2.073081], [2.90439, 2.904587, 2.073081], [1.452116, 1.452382, 4.146147], [4.356616, 1.452118, 4.146178], [1.452384, 4.356882, 4.146147], [4.356884, 4.356618, 4.146178], [5.80889, -8.7e-05, 6.219244], [2.90461, 2.904413, 6.219244], [0.0, 0.0, 0.0], [2.9045, 2.9045, 0.0], [0.0, 0.0, 4.146162], [2.9045, 2.9045, 4.146162], [2.904623, 7.5e-05, 2.073081], [-0.000123, 2.904575, 2.073081], [2.904377, -7.5e-05, 6.219244], [0.000123, 2.904425, 6.219244]]}}, {"material": "Ba₀.₅Ca₀.₅ZrO₃", "is_an_ordered_model_of_an_alloy": true, "strains_along_the_cell_vectors_in_the_plane_percent": [0.0, 0.0], "principal_strains_in_the_plane_percent": [0.0, 0.0], "strain_along_the_growth_percent": 0.82, "mean_bonds_A": {"Zr–O": 2.107}, "mean_B_O_B_angles_degrees": {"in the plane": 156.4, "across the plane": 155.7}, "electronic_permittivity_r2scan": 4.39, "share_of_exact_exchange": 0.228, "orbitals_of_the_edges_r2scan": {"valence": {"O 2p": 0.991}, "conduction": {"O 2p": 0.032, "Zr 4d": 0.967}}, "gap_eV": {"r²SCAN": 4.011, "HSE06": 5.005, "dielectric-dependent hybrid": 5.558, "that hybrid with spin–orbit coupling": 5.555}, "structure_before_relaxing_A": {"symbols": ["O", "O", "O", "O", "O", "O", "O", "O", "O", "O", "O", "O", "Zr", "Zr", "Zr", "Zr", "Ba", "Ca", "Ba", "Ca"], "cell": [[5.809, 0.0, 0.0], [0.0, 5.809, 0.0], [0.0, 0.0, 8.215]], "positions": [[1.307025, 1.597475, -0.205379], [4.211525, 1.307025, 0.205379], [1.597475, 4.501975, -0.205379], [4.501975, 4.211525, 0.205379], [0.290444, 0.0, 2.05375], [2.614056, 2.9045, 2.05375], [1.307025, 1.597475, 4.312879], [4.211525, 1.307025, 3.902121], [1.597475, 4.501975, 4.312879], [4.501975, 4.211525, 3.902121], [-0.290444, 0.0, 6.16125], [3.194944, 2.9045, 6.16125], [0.0, 0.0, 0.0], [2.9045, 2.9045, 0.0], [0.0, 0.0, 4.1075], [2.9045, 2.9045, 4.1075], [2.9045, 0.0, 2.05375], [0.0, 2.9045, 2.05375], [2.9045, 0.0, 6.16125], [0.0, 2.9045, 6.16125]]}, "structure_after_relaxing_A": {"symbols": ["O", "O", "O", "O", "O", "O", "O", "O", "O", "O", "O", "O", "Zr", "Zr", "Zr", "Zr", "Ba", "Ca", "Ba", "Ca"], "cell": [[5.809, 0.0, 0.0], [0.0, 5.809, 0.0], [0.0, 0.0, 8.282108]], "positions": [[1.191501, 1.713078, 7.866074], [4.140334, 1.235813, 0.001243], [1.668666, 4.573187, 8.280864], [4.617499, 4.095922, 0.416034], [0.196374, 0.399529, 2.070527], [2.503555, 2.709875, 2.070527], [1.191501, 1.713078, 4.557087], [4.140334, 1.235813, 4.139811], [1.668666, 4.573187, 4.142297], [4.617499, 4.095922, 3.72502], [5.612626, -0.399529, 6.211581], [3.305445, 3.099125, 6.211581], [-0.0, -0.0, 0.0], [2.9045, 2.9045, 0.0], [-0.0, -0.0, 4.141054], [2.9045, 2.9045, 4.141054], [2.968113, -0.064253, 2.070527], [0.088815, 2.814548, 2.070527], [2.840887, 0.064253, 6.211581], [-0.088815, 2.994452, 6.211581]]}}], "superlattice": {"thicknesses_A": {"Ba₀.₅Ca₀.₅ZrO₃": 22.8, "BaSnO₃": 27.0}, "atoms_held": [1, 3, 6, 8, 11, 14, 17, 20, 23, 26, 29, 31, 34, 36, 39, 42, 45, 48, 51, 53, 56, 59, 63, 66, 70, 73, 76, 79, 82, 85, 89, 92, 95, 98, 102, 105, 108, 111, 115, 118], "structure_before_relaxing_A": {"symbols": ["O", "O", "O", "O", "O", "O", "O", "O", "O", "O", "O", "O", "O", "O", "O", "O", "O", "O", "O", "O", "O", "O", "O", "O", "O", "O", "O", "O", "O", "O", "O", "O", "O", "Zr", "Zr", "Zr", "Zr", "Zr", "Zr", "Zr", "Zr", "Zr", "Zr", "Zr", "Ba", "Ba", "Ba", "Ca", "Ca", "Ca", "Ba", "Ba", "Ca", "Ca", "Ca", "O", "O", "O", "O", "O", "O", "O", "O", "O", "O", "O", "O", "O", "O", "O", "O", "O", "O", "O", "O", "O", "O", "O", "O", "O", "O", "O", "O", "O", "O", "O", "O", "O", "O", "O", "O", "O", "O", "O", "Sn", "Sn", "Sn", "Sn", "Sn", "Sn", "Sn", "Sn", "Sn", "Sn", "Sn", "Sn", "Sn", "Ba", "Ba", "Ba", "Ba", "Ba", "Ba", "Ba", "Ba", "Ba", "Ba", "Ba", "Ba", "Ba"], "cell": [[5.809, 0.0, 0.0], [0.0, 5.809, 0.0], [0.0, 0.0, 49.725853]], "positions": [[1.191501, 1.713078, 49.309819], [1.191501, 1.713078, 7.866074], [1.191501, 1.713078, 16.148182], [4.140334, 1.235813, 8.283351], [4.140334, 1.235813, 16.565459], [1.668666, 4.573187, 49.724609], [1.668666, 4.573187, 8.280864], [1.668666, 4.573187, 16.562972], [4.617499, 4.095922, 8.698142], [4.617499, 4.095922, 16.98025], [0.196374, 0.399529, 2.070527], [0.196374, 0.399529, 10.352635], [0.196374, 0.399529, 18.634743], [2.503555, 2.709875, 2.070527], [2.503555, 2.709875, 10.352635], [2.503555, 2.709875, 18.634743], [1.191501, 1.713078, 4.557087], [1.191501, 1.713078, 12.839195], [1.191501, 1.713078, 21.121303], [4.140334, 1.235813, 4.139811], [4.140334, 1.235813, 12.421919], [4.140334, 1.235813, 20.704027], [1.668666, 4.573187, 4.142297], [1.668666, 4.573187, 12.424405], [1.668666, 4.573187, 20.706513], [4.617499, 4.095922, 3.72502], [4.617499, 4.095922, 12.007128], [4.617499, 4.095922, 20.289236], [5.612626, 5.409471, 6.211581], [5.612626, 5.409471, 14.493689], [3.305445, 3.099125, 6.211581], [3.305445, 3.099125, 14.493689], [3.305445, 3.099125, 22.775797], [0.0, 0.0, 0.0], [0.0, 0.0, 8.282108], [0.0, 0.0, 16.564216], [2.9045, 2.9045, 8.282108], [2.9045, 2.9045, 16.564216], [0.0, 0.0, 4.141054], [0.0, 0.0, 12.423162], [0.0, 0.0, 20.70527], [2.9045, 2.9045, 4.141054], [2.9045, 2.9045, 12.423162], [2.9045, 2.9045, 20.70527], [2.968113, 5.744747, 2.070527], [2.968113, 5.744747, 10.352635], [2.968113, 5.744747, 18.634743], [0.088815, 2.814548, 2.070527], [0.088815, 2.814548, 10.352635], [0.088815, 2.814548, 18.634743], [2.840887, 0.064253, 6.211581], [2.840887, 0.064253, 14.493689], [5.720185, 2.994452, 6.211581], [5.720185, 2.994452, 14.493689], [5.720185, 2.994452, 22.775797], [1.452116, 1.452382, 24.848893], [1.452116, 1.452382, 33.141218], [1.452116, 1.452382, 41.433543], [4.356616, 1.452118, 24.848863], [4.356616, 1.452118, 33.141188], [4.356616, 1.452118, 41.433513], [4.356616, 1.452118, 49.725838], [1.452384, 4.356882, 24.848893], [1.452384, 4.356882, 33.141218], [1.452384, 4.356882, 41.433543], [4.356884, 4.356618, 24.848863], [4.356884, 4.356618, 33.141188], [4.356884, 4.356618, 41.433513], [4.356884, 4.356618, 49.725838], [0.00011, 8.7e-05, 26.921959], [0.00011, 8.7e-05, 35.214284], [0.00011, 8.7e-05, 43.506609], [2.90439, 2.904587, 26.921959], [2.90439, 2.904587, 35.214284], [2.90439, 2.904587, 43.506609], [1.452116, 1.452382, 28.995025], [1.452116, 1.452382, 37.28735], [1.452116, 1.452382, 45.579675], [4.356616, 1.452118, 28.995056], [4.356616, 1.452118, 37.287381], [4.356616, 1.452118, 45.579706], [1.452384, 4.356882, 28.995025], [1.452384, 4.356882, 37.28735], [1.452384, 4.356882, 45.579675], [4.356884, 4.356618, 28.995056], [4.356884, 4.356618, 37.287381], [4.356884, 4.356618, 45.579706], [5.80889, 5.808913, 22.775797], [5.80889, 5.808913, 31.068122], [5.80889, 5.808913, 39.360447], [5.80889, 5.808913, 47.652772], [2.90461, 2.904413, 31.068122], [2.90461, 2.904413, 39.360447], [2.90461, 2.904413, 47.652772], [0.0, 0.0, 24.848878], [0.0, 0.0, 33.141203], [0.0, 0.0, 41.433528], [2.9045, 2.9045, 24.848878], [2.9045, 2.9045, 33.141203], [2.9045, 2.9045, 41.433528], [2.9045, 2.9045, 0.0], [0.0, 0.0, 28.99504], [0.0, 0.0, 37.287365], [0.0, 0.0, 45.57969], [2.9045, 2.9045, 28.99504], [2.9045, 2.9045, 37.287365], [2.9045, 2.9045, 45.57969], [2.904623, 7.5e-05, 26.921959], [2.904623, 7.5e-05, 35.214284], [2.904623, 7.5e-05, 43.506609], [5.808877, 2.904575, 26.921959], [5.808877, 2.904575, 35.214284], [5.808877, 2.904575, 43.506609], [2.904377, 5.808925, 22.775797], [2.904377, 5.808925, 31.068122], [2.904377, 5.808925, 39.360447], [2.904377, 5.808925, 47.652772], [0.000123, 2.904425, 31.068122], [0.000123, 2.904425, 39.360447], [0.000123, 2.904425, 47.652772]]}, "structure_after_relaxing_A": {"symbols": ["O", "O", "O", "O", "O", "O", "O", "O", "O", "O", "O", "O", "O", "O", "O", "O", "O", "O", "O", "O", "O", "O", "O", "O", "O", "O", "O", "O", "O", "O", "O", "O", "O", "Zr", "Zr", "Zr", "Zr", "Zr", "Zr", "Zr", "Zr", "Zr", "Zr", "Zr", "Ba", "Ba", "Ba", "Ca", "Ca", "Ca", "Ba", "Ba", "Ca", "Ca", "Ca", "O", "O", "O", "O", "O", "O", "O", "O", "O", "O", "O", "O", "O", "O", "O", "O", "O", "O", "O", "O", "O", "O", "O", "O", "O", "O", "O", "O", "O", "O", "O", "O", "O", "O", "O", "O", "O", "O", "O", "Sn", "Sn", "Sn", "Sn", "Sn", "Sn", "Sn", "Sn", "Sn", "Sn", "Sn", "Sn", "Sn", "Ba", "Ba", "Ba", "Ba", "Ba", "Ba", "Ba", "Ba", "Ba", "Ba", "Ba", "Ba", "Ba"], "cell": [[5.809, 0.0, 0.0], [0.0, 5.809, 0.0], [0.0, 0.0, 49.725853]], "positions": [[1.569868, 1.345306, 49.551702], [1.191501, 1.713078, 7.866074], [1.197614, 1.707485, 16.146493], [4.140334, 1.235813, 8.283351], [4.140993, 1.238322, 16.564472], [1.312459, 4.217859, 49.805577], [1.668666, 4.573187, 8.280864], [1.667952, 4.574372, 16.56147], [4.617499, 4.095922, 8.698142], [4.61566, 4.09826, 16.997786], [0.165742, 0.330292, 2.091203], [0.196374, 0.399529, 10.352635], [0.188601, 0.407154, 18.647158], [2.565488, 2.750597, 2.081694], [2.503555, 2.709875, 10.352635], [2.49684, 2.718379, 18.647179], [1.182947, 1.722745, 4.508816], [1.191501, 1.713078, 12.839195], [1.13514, 1.771794, 21.12215], [4.124397, 1.205577, 4.134938], [4.140334, 1.235813, 12.421919], [4.104912, 1.228498, 20.709366], [1.701642, 4.593391, 4.148684], [1.668666, 4.573187, 12.424405], [1.682189, 4.61418, 20.710232], [4.662912, 4.051553, 3.725683], [4.617499, 4.095922, 12.007128], [4.612256, 4.104729, 20.364327], [5.612521, 5.40335, 6.214493], [5.612626, 5.409471, 14.493689], [3.311349, 3.094326, 6.208554], [3.305445, 3.099125, 14.493689], [3.212738, 3.05601, 22.787516], [0.005084, 0.010162, 0.029702], [0.0, 0.0, 8.282108], [-0.000416, 0.002455, 16.568966], [2.9045, 2.9045, 8.282108], [2.901374, 2.904896, 16.568811], [-0.00819, -0.023501, 4.14761], [0.0, 0.0, 12.423162], [0.004266, 0.023687, 20.717528], [2.921589, 2.911106, 4.138586], [2.9045, 2.9045, 12.423162], [2.874968, 2.898465, 20.718497], [2.916316, 5.789645, 2.03812], [2.968113, 5.744747, 10.352635], [2.971596, 5.741132, 18.641589], [0.116222, 2.764909, 2.063589], [0.088815, 2.814548, 10.352635], [0.076038, 2.822159, 18.688587], [2.836399, 0.070227, 6.212053], [2.840887, 0.064253, 14.493689], [5.723297, 2.988831, 6.200666], [5.720185, 2.994452, 14.493689], [5.694276, 3.014436, 22.858829], [1.55569, 1.350704, 24.701397], [1.452116, 1.452382, 33.141218], [1.455829, 1.4482, 41.413704], [4.537071, 1.611546, 24.734497], [4.356616, 1.452118, 33.141188], [4.360315, 1.45838, 41.43354], [4.469231, 1.608715, 49.83179], [1.296201, 4.180058, 24.739703], [1.452384, 4.356882, 33.141218], [1.445628, 4.353374, 41.430291], [4.23074, 4.484396, 25.022071], [4.356884, 4.356618, 33.141188], [4.35055, 4.363158, 41.447864], [4.250534, 4.433986, 49.875374], [0.07325, 0.055426, 26.899685], [0.00011, 8.7e-05, 35.214284], [0.022628, 0.025321, 43.504008], [2.852969, 2.830175, 26.899632], [2.90439, 2.904587, 35.214284], [2.874824, 2.886366, 43.504509], [1.42587, 1.479276, 29.041738], [1.452116, 1.452382, 37.28735], [1.430572, 1.476245, 45.631414], [4.330106, 1.422396, 28.98064], [4.356616, 1.452118, 37.287381], [4.328963, 1.435595, 45.576071], [1.482778, 4.384038, 28.978357], [1.452384, 4.356882, 37.28735], [1.47074, 4.382492, 45.586663], [4.381594, 4.332543, 28.936707], [4.356884, 4.356618, 37.287381], [4.373468, 4.338016, 45.514081], [5.661139, 5.501467, 22.787608], [5.794757, 5.791463, 31.06117], [5.80889, 5.808913, 39.360447], [5.735531, 5.769009, 47.63892], [2.921661, 2.919942, 31.061172], [2.90461, 2.904413, 39.360447], [2.964476, 2.977708, 47.657062], [-0.006619, -0.012904, 24.817317], [0.0, 0.0, 33.141203], [0.000547, 0.002992, 41.432161], [2.918546, 2.912717, 24.817285], [2.9045, 2.9045, 33.141203], [2.901009, 2.904113, 41.433995], [2.886719, 2.895975, 0.033032], [0.004857, 0.002811, 28.982448], [0.0, 0.0, 37.287365], [-0.007939, 0.000787, 45.574593], [2.902454, 2.90001, 28.982415], [2.9045, 2.9045, 37.287365], [2.903921, 2.911653, 45.581695], [2.898348, 0.006141, 26.940326], [2.904623, 7.5e-05, 35.214284], [2.902579, 0.001785, 43.500527], [5.807865, 2.906309, 26.892179], [5.808877, 2.904575, 35.214284], [5.8062, 2.906827, 43.504848], [2.889469, 5.824659, 22.820424], [2.905095, 5.80855, 31.067486], [2.904377, 5.808925, 39.360447], [2.903153, 5.806986, 47.610495], [-0.000421, 2.905255, 31.06309], [0.000123, 2.904425, 39.360447], [-0.002769, 2.903572, 47.654344]]}}, "run_times": ["r²SCAN relaxation of a strained layer in the DFT code, 4 runs (20 atoms): 30 to 86 s each on 16 vCPUs (AMD EPYC, Intel Xeon).", "r²SCAN bands and permittivity of a strained layer in the DFT code, 2 runs (20 atoms): 95 to 129 s each on 16 vCPUs (Intel Xeon).", "r²SCAN, HSE06, dielectric-dependent hybrid and spin–orbit levels of a strained layer in the DFT code, 2 runs (20 atoms): 119 to 153 s each on 16 vCPUs (AMD EPYC).", "r²SCAN relaxation of the superlattice (120 atoms): 294 s on 16 vCPUs (Intel Xeon)."]}